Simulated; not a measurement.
{"formula": "LiMnFeF6", "space_group": "P321", "property": "Bader charges", "method": {"name": "r²SCAN+U (U = 1.7 eV on Mn and 2.5 eV on Fe), with Bader's analysis of the density", "program": "our DFT code", "known_error": "In our tests on over 100 crystals, our DFT code's and VASP's mean charges of an element differed by 0.01 e in the median, and by about 0.3 e at most, in perchlorates, where our DFT code's match a calculation with all the electrons."}, "notes": ["A Bader charge is not an oxidation state: in a salt it's usually smaller, and in an alloy it also counts how the atoms share the space.", "Our own script averages the atoms' charges, and gives any maximum of the density on a bond between two like atoms of a non-metal or metalloid to those atoms.", "The remaining notes are on the crystal's structure and ground state.", "In our tests on five chlorides and bromides, the gap in r²SCAN with a U was up to 1.5 eV too narrow. We have tested no fluoride, whose gap may be several eV too narrow.", "r²SCAN+U can choose the wrong magnetic order, or give one to a crystal that really has none."], "caution": "The crystal's structure or ground state is in some doubt; see the notes after the results.", "structure": {"cell": {"a": 8.715, "c": 4.721}, "sites": [["Li", "3e", 0.2959, 0, 0], ["Mn", "3f", 0.6367, 0, 0.5], ["Fe", "1b", 0, 0, 0.5], ["Fe", "2d", "1/3", "2/3", 0.9997], ["F", "6g", 0.0993, 0.8849, 0.7271], ["F", "6g", 0.1213, 0.5415, 0.7697], ["F", "6g", 0.2213, 0.7689, 0.2265]], "relaxed_in": "r²SCAN+U (U = 1.7 eV on Mn and 2.5 eV on Fe)", "starting_structure": "a calculated one from the Materials Project"}, "values": {"mean_charges_e": {"Li": 0.93, "Mn": 1.69, "Fe": 2.12, "F": -0.79}, "mean_basin_volumes_Å3": {"Li": 3.1, "Mn": 9.9, "Fe": 7.2, "F": 13.9}}, "ground_state": {"method": "r²SCAN+U", "program": "our DFT code", "energy_above_hull_meV_per_atom": 12, "magnetic_order": "ferrimagnetic"}, "notes_on_the_results": {"notes": ["The remaining notes are on the crystal's structure and ground state.", "The crystal lies 12 meV per atom above another structure of this formula, one from the Materials Project in space group P321 too but with its atoms arranged differently."]}, "run_times": {"this_property": ["Our DFT code, r²SCAN+U single point with Bader charges (27 atoms, 180 k-points, spin-polarised): 64 s on 16 vCPUs (AMD EPYC)."]}}